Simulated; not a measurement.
{"formula": "YNi3Co4O12", "space_group": "Im-3", "property": "band gap", "method": {"name": "HSE06, without phonons or spin–orbit coupling", "program": "dft", "known_error": "In our tests on 44 magnetic insulators of 3d metals, HSE06 missed the measured gap, mostly an edge of absorption, by 0.7 eV on average, and was usually too wide."}, "notes": ["The least direct gap is taken within one spin.", "If this gap lies between the filled and the empty d levels of Co, HSE06 may overstate it, since in pyrite it sets such levels over 1 eV farther apart than GW does (Zhang and Jiang, 2021, Front. Chem. 9, 747972).", "The remaining notes are on the crystal's structure and ground state.", "A non-collinear magnetic order, of which none was calculated, may be lower.", "r²SCAN+U can choose the wrong magnetic order, or give one to a crystal that really has none."], "values": {"band_gap_eV": 2.35, "gap_type": "between opposite spins", "valence_top_at": "Γ", "conduction_bottom_at": "Γ", "least_direct_gap_eV": 2.37, "least_direct_gap_at": "Γ", "sizes_of_the_largest_moments_within_atomic_spheres_μB": {"Ni": 0.97}}, "structure": {"cell": {"a": 7.111}, "sites": [["Y", "2a", 0, 0, 0], ["Ni", "6b", 0, 0.5, 0.5], ["Co", "8c", 0.25, 0.25, 0.25], ["O", "24g", 0, 0.1761, 0.3064]], "relaxed_in": "r²SCAN+U (U = 2.4 eV on Ni and 2.3 eV on Co)", "starting_structure": "a calculated one from the Open Quantum Materials Database"}, "ground_state": {"method": "r²SCAN+U", "program": "dft", "energy_above_hull_meV_per_atom": 68, "band_gap_eV": 1.17, "magnetic_order": "ferrimagnetic"}, "notes_on_the_results": {"notes": ["The valence top is in the minority spin, and the conduction bottom in the other."]}, "run_times": {"this_property": ["HSE06 single point with band energies (20 atoms, 32 k-points, bands at 4 k-points, spin-polarised): 2.7 min on 16 vCPUs (Intel Xeon)."]}}